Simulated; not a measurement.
{"formula": "WMnPt4", "space_group": "P4/mmm", "property": "altermagnetism and spin splitting", "method": {"name": "r²SCAN", "program": "dft", "known_error": "Its classing of a given order agreed with a second analysis for all 137 antiferromagnets in our tests, so it is as sure as the calculated order and structure."}, "notes": ["In the calculated order, spins are opposed in all of the Mn–Mn pairs at 2.78 Å and in none at 3.93 Å. The real crystal's pattern can be another.", "The values leave out spin–orbit coupling.", "The remaining notes are on the crystal's structure and ground state.", "r²SCAN can give a metal moments that are too large, or that the real one lacks, and can choose the wrong order."], "structure": {"cell": {"a": 2.776, "c": 11.736}, "sites": [["W", "1a", 0, 0, 0], ["Mn", "1d", 0.5, 0.5, 0.5], ["Pt", "2g", 0, 0, 0.3429], ["Pt", "2h", 0.5, 0.5, 0.1623]], "relaxed_in": "r²SCAN", "starting_structure": "a calculated one from the Alexandria database"}, "values": {"is_altermagnet": false, "largest_spin_moment_within_a_sphere_μB": 3.95}, "ground_state": {"method": "r²SCAN", "program": "dft", "energy_above_hull_meV_per_atom": 43, "magnetic_order": "antiferromagnetic"}, "notes_on_the_results": {"notes": ["It isn't an altermagnet, since a translation takes one spin's atoms to the other's, which makes the two spins' bands the same at every k-point. None of the orders that were searched is one."]}}